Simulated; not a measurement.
{"formula": "LaY5N6", "space_group": "C2/m", "property": "effective masses", "method": {"name": "r²SCAN without spin–orbit coupling or phonons, as the bare bands' conductivity masses, averaged over each edge's carriers at 300 K", "program": "The DFT code and BoltzTraP2 26.3.1"}, "notes": ["A carrier's mass is the harmonic mean over directions.", "The distance to the next band is the least at one k-point, among the states within 0.1 eV of the edge.", "Coordinates of k are in the reciprocal axes of the conventional cell."], "caution": "Some of these results are doubtful; see the notes after them.", "structure": {"cell": {"a": 6.088, "b": 10.545, "c": 6.08, "beta": 109.48}, "sites": [["La", "2a", 0, 0, 0], ["Y", "2d", 0, 0.5, 0.5], ["Y", "4g", 0, 0.3336, 0], ["Y", "4h", 0, 0.1687, 0.5], ["N", "4i", 0.2591, 0, 0.7449], ["N", "8j", 0.243, 0.328, 0.7453]], "relaxed_in": "r²SCAN", "starting_structure": "a calculated one from the Alexandria database"}, "values": {"electron_mass_mₑ": 0.24, "electron_masses_by_direction_mₑ": {"along [101]": 0.22, "along b": 0.23, "along [10−1]": 0.27}, "electron_density_of_states_mass_mₑ": 0.57, "effective_density_of_conduction_states_at_300_K_per_cm3": 1.1e+19, "conduction_bottom_at": "zone-boundary point k = (0, 1, 0)", "distance_to_the_next_conduction_band_eV": 1.27, "hole_mass_mₑ": 0.58, "hole_masses_by_direction_mₑ": {"along [10−1]": 0.46, "along [101]": 0.65, "along b": 0.68}, "hole_density_of_states_mass_mₑ": 1.2, "effective_density_of_valence_states_at_300_K_per_cm3": 3.4e+19, "valence_top_at": "Γ", "distance_to_the_next_valence_band_eV": 0.0}, "ground_state": {"method": "r²SCAN", "program": "dft", "energy_above_hull_meV_per_atom": 35, "magnetic_order": "none"}, "notes_on_the_results": {"notes": ["The gap of these bands, 0.59 eV, is well under HSE06's with spin–orbit coupling, 1.07, so a light band's mass is probably too light.", "The remaining notes are on the crystal's structure and ground state.", "At its size, the gap in r²SCAN is typically 20 to 40% too narrow, by our tests, and can be under half the real one."], "on_the_method": {"known_error": "These bands' gap is far from HSE06's, which our tests don't cover, and a light band's mass can then be off by a factor of two or more."}}, "run_times": {"this_property": ["r²SCAN single point with band energies, 5 runs (12 atoms, 5×5×5 k-mesh): from 11 s (bands at 94 k-points) to 17 s (bands at 320 k-points) on 16 vCPUs, summing to 66 s.", "BoltzTraP2, band interpolation and Boltzmann transport (12 atoms, 4 bands, 611 irreducible k-points): 8 s on 4 vCPUs (AMD EPYC).", "Together these used 18 vCPU-minutes."]}}